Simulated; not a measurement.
{"formula": "CuBe2GaSe4", "space_group": "I-42m", "property": "dielectric response", "method": {"name": "r²SCAN perturbation theory, at 0 K", "program": "dft"}, "notes": ["Our six compounds of Cu had electronic permittivities 15 to 38% too high.", "The indices and the reflectance, at normal incidence, hold well below the gap and above the vibrations, and the polarisability is by Clausius and Mossotti's relation. A single permittivity is a mean over directions, and the single index and the reflectance follow from the mean electronic permittivity. The principal indices are listed lowest first, and the birefringence is their spread.", "Tensors have x along a and y in the plane of a and b, and a Born tensor is that of the atom at its site's listed position, with a row for each direction of the field.", "The listed frequencies are harmonic, at Γ and transverse, with each degenerate set given once. Stability away from Γ wasn't calculated.", "The static permittivity is for a cell that keeps its shape, so it leaves out any part from a piezoelectric strain.", "The remaining notes are on the crystal's structure and ground state.", "r²SCAN puts Cu's and Ag's filled d levels too high, so such a compound's gap is typically 0.6 to 1.1 eV too narrow, and can close."], "caution": "Some of these results are doubtful; see the notes after them.", "values": {"static_permittivity": 9.21, "electronic_permittivity": 6.97, "ionic_permittivity": 2.25, "refractive_index": 2.64, "principal_refractive_indices": [2.634, 2.634, 2.649], "birefringence": 0.015, "reflectance_below_the_gap": 0.203, "electronic_polarisability_Å3_per_formula_unit": 24.7, "static_permittivity_tensor": [[9.1, 0, 0], [0, 9.1, 0], [0, 0, 9.44]], "electronic_permittivity_tensor": [[6.94, 0, 0], [0, 6.94, 0], [0, 0, 7.02]], "born_charges_e": [{"site": "Cu", "mean": 0.65, "tensor": [[0.6, 0, 0], [0, 0.6, 0], [0, 0, 0.73]]}, {"site": "Be", "mean": 1.75, "tensor": [[1.8, -0.23, 0], [0.23, 1.8, 0], [0, 0, 1.67]]}, {"site": "Ga", "mean": 2.61, "tensor": [[2.51, 0, 0], [0, 2.51, 0], [0, 0, 2.8]]}, {"site": "Se", "mean": -1.69, "tensor": [[-1.68, 0.21, 0.3], [0.21, -1.68, 0.3], [0.13, 0.13, -1.72]]}], "infrared_active_frequencies_cm-1": [98, 104, 125, 198, 205, 249, 271, 431, 468, 508], "permittivity_that_each_adds": [0.03, 0.09, 0.07, 0.03, 0.27, 0.33, 0.19, 0.94, 0.03, 0.26], "other_optical_frequencies_cm-1": [161, 183, 196, 213, 385], "highest_polar_longitudinal_frequency_cm-1": 537}, "structure": {"cell": {"a": 5.37, "c": 10.769}, "sites": [["Cu", "2a", 0, 0, 0], ["Be", "4d", 0, 0.5, 0.25], ["Ga", "2b", 0, 0, 0.5], ["Se", "8i", 0.248, 0.248, 0.1355]], "relaxed_in": "r²SCAN", "starting_structure": "a calculated one, made by putting other elements into a structure from the Materials Project or the Crystallography Open Database and relaxing it with the learned potential PET-OMat"}, "ground_state": {"method": "r²SCAN", "program": "dft", "energy_above_hull_meV_per_atom": 26, "magnetic_order": "none"}, "notes_on_the_results": {"notes": ["The k-mesh may be coarse for the vibrations. It wasn't refined further, since a small error in their forces would change the static permittivity by under 4%.", "Of the 2.25 that the ions add to the mean permittivity, 0.94 comes from the vibration at 431 cm⁻¹ (kinetic energy 90% Be), 0.33 from that at 249 cm⁻¹ (50% Se and 49% Ga) and 0.27 from that at 205 cm⁻¹ (43% Se, 42% Cu and 16% Ga). The polar vibrations' mean frequency, weighted by what each adds and taken over inverse squares, is 254 cm⁻¹. That leaves out those under 104 cm⁻¹, which together add only 0.03.", "The lowest optical vibration's kinetic energy is 54% Se and 42% Cu, and the highest one's 96% Be."], "on_the_method": {"known_error": "In our tests against measurements, in r²SCAN, electronic permittivities over 5, in transition metals' compounds, were typically 16% too high (12 crystals), and static ones under 20 in those compounds were 13% off (10, mostly measured at room temperature)."}}, "run_times": {"this_property": ["r²SCAN DFPT Γ-point phonons, permittivity and Born charges with their ground state (8 atoms, 5×5×5 k-mesh, further k-points of its own for the field's response): 40 s on 16 vCPUs (AMD EPYC)."]}}